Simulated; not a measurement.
{"formula": "TaNiP", "space_group": "P2_1/m", "property": "relaxed structure and formation energy", "method": {"name": "r²SCAN", "program": "dft", "known_error": "On compounds other than oxides and halides in our tests, it missed measured formation enthalpies by 0.06 eV per atom and volumes by 1.6% on average. Its competing phases and elements may have used any of our builds. Put on one zero, their energies agreed within 0.13 meV per atom in nine of ten, but about one magnetic run in fifty ended in another state."}, "notes": ["A learned potential took the relaxation's first steps, and DFT finished it. No distortion of lower symmetry was looked for, except any that an order of spins or orbitals brings, so the crystal may be unstable against one.", "The values with spin–orbit coupling rest on a further run, with no atom moved. All the others leave it out.", "The hull is built from a list of measured and predicted phases of these elements, in the same method. Most of those were relaxed by a learned potential and then loosely by DFT, which in a few left the potential's cell as it was.", "In our tests the cohesive energies of 22 transition metals missed by 0.4 eV per atom on average, and a compound carries its elements' errors in proportion.", "The states at the Fermi level are averaged over about 0.1 eV.", "A label such as Ta1 counts that element's sites, in the structure's order.", "The formation energy is relative to bcc Ta, ferromagnetic fcc Ni and black P (measured enthalpies usually start from red P or else from white P, which lies higher)."], "values": {"formation_energy_eV_per_atom": -0.752, "energy_above_hull_meV_per_atom": 59, "cohesive_energy_eV_per_atom": 6.08, "band_gap_eV": 0.0, "states_at_fermi_level_per_eV_per_atom": 0.5, "unenhanced_sommerfeld_coefficient_mJ_per_K2_per_mol_of_atoms": 1.19, "density_g_per_cm3": 11.7, "volume_Å3_per_atom": 12.8, "magnetic_order": "none", "formation_energy_with_spin_orbit_eV_per_atom": -0.749, "band_gap_with_spin_orbit_eV": 0.0, "states_at_fermi_level_with_spin_orbit_per_eV_per_atom": 0.49, "dimensions_of_bonding": 3, "is_polar": false, "nearest_neighbours_Å": {"Ni–P": 2.23, "Ta–P": 2.41}, "neighbours": {"Ta1": "5 P (2 at 2.58, 2 at 2.60 and 1 at 2.62 Å), 5 Ni (4 at 2.79 and 1 at 2.83 Å) and 5 Ta (2 at 3.04, 1 at 3.22 and 2 at 3.27 Å)", "Ta2": "5 P (1 at 2.54, 2 at 2.59 and 2 at 2.62 Å), 6 Ni (4 at 2.76, 1 at 2.89 and 1 at 2.98 Å) and 4 Ta (2 at 3.00, 1 at 3.27 and 1 at 3.28 Å)", "Ta3": "5 P (1 at 2.41, 2 at 2.56 and 2 at 2.60 Å), 7 Ni at 2.75 to 2.84 Å and 3 Ta (1 at 3.22, 1 at 3.27 and 1 at 3.28 Å) [1 more P at 3.49 Å]", "Ni1": "4 P (1 at 2.31, 2 at 2.34 and 1 at 2.39 Å), 1 Ni at 2.67 Å and 7 Ta at 2.76 to 2.98 Å [NiP₄ tetrahedron, angles 98 to 118°]", "Ni2": "4 P (1 at 2.23, 1 at 2.29 and 2 at 2.32 Å), 3 Ni (2 at 2.55 and 1 at 2.67 Å) and 5 Ta (2 at 2.76, 2 at 2.78 and 1 at 2.89 Å) [NiP₄ tetrahedron, angles 100 to 115°]", "Ni3": "4 P (2 at 2.27, 1 at 2.32 and 1 at 2.35 Å), 2 Ni at 2.73 Å and 6 Ta at 2.75 to 2.83 Å [NiP₄ tetrahedron, angles 99 to 119°]", "P1": "4 Ni (2 at 2.27, 1 at 2.35 and 1 at 2.39 Å) and 5 Ta (2 at 2.56, 2 at 2.58 and 1 at 2.62 Å)", "P2": "5 Ni (1 at 2.23, 2 at 2.32 and 2 at 2.34 Å) and 4 Ta (1 at 2.41, 1 at 2.54 and 2 at 2.62 Å)", "P3": "3 Ni (1 at 2.29, 1 at 2.31 and 1 at 2.32 Å) and 6 Ta (2 at 2.59 and 4 at 2.60 Å) [PNi₃Ta₆ tricapped trigonal prism]"}, "lowest_mixture_of_other_formulas": [{"formula": "Ta5Ni4P4", "space_group": "I4/m", "share_of_atoms": 0.722, "formation_energy_eV_per_atom": -0.843, "structure_is_from": "the Materials Project"}, {"formula": "Ni2P", "space_group": "Fm-3m", "share_of_atoms": 0.167, "formation_energy_eV_per_atom": -0.524, "structure_is_from": "Alexandria"}, {"formula": "TaP", "space_group": "I4_1md", "share_of_atoms": 0.111, "formation_energy_eV_per_atom": -1.028, "structure_is_from": "the Materials Project"}], "energy_above_that_mixture_meV_per_atom": 59}, "structure": {"cell": {"a": 6.152, "b": 3.557, "c": 10.533, "beta": 90.9}, "sites": [["Ta", "2e", 0.0251, 0.25, 0.1162], ["Ta", "2e", 0.1391, 0.25, 0.4205], ["Ta", "2e", 0.5321, 0.25, 0.2138], ["Ni", "2e", 0.1353, 0.25, 0.7033], ["Ni", "2e", 0.5177, 0.25, 0.586], ["Ni", "2e", 0.6497, 0.25, 0.9567], ["P", "2e", 0.2736, 0.25, 0.9167], ["P", "2e", 0.7254, 0.25, 0.4142], ["P", "2e", 0.7684, 0.25, 0.7487]], "relaxed_in": "r²SCAN", "before_relaxation": {"source": "a calculated one from the Alexandria database", "space_group": "P2_1/m", "cell": {"a": 6.184, "b": 3.59, "c": 10.612, "beta": 90.84}, "sites": [["Ta", "2e", 0.0257, 0.25, 0.1161], ["Ta", "2e", 0.1402, 0.25, 0.4196], ["Ta", "2e", 0.5321, 0.25, 0.2143], ["Ni", "2e", 0.135, 0.25, 0.7035], ["Ni", "2e", 0.5165, 0.25, 0.586], ["Ni", "2e", 0.6486, 0.25, 0.957], ["P", "2e", 0.2718, 0.25, 0.9159], ["P", "2e", 0.7279, 0.25, 0.4149], ["P", "2e", 0.7681, 0.25, 0.7491]]}}, "notes_on_the_results": {"notes": ["Through its 5 P, Ta1 shares edges with 7 Ta and 5 Ni, and corners with 8 Ta (Ta–P–Ta 136 to 138°) and 8 Ni. Through its 5 P, Ta2 shares edges with 6 Ta and 6 Ni, and corners with 7 Ta (Ta–P–Ta 120 to 138°) and 9 Ni. Through its 5 P, Ta3 shares edges with 5 Ta and 7 Ni, and corners with 11 Ta (Ta–P–Ta 120 to 138°) and 5 Ni. Through its 4 P, Ni1 shares edges with 7 Ta and 1 Ni, and corners with 5 Ta and 11 Ni (Ni–P–Ni 99 to 145°). Through its 4 P, Ni2 shares edges with 5 Ta and 3 Ni, and corners with 8 Ta and 8 Ni (Ni–P–Ni 100 to 145°). Through its 4 P, Ni3 shares edges with 6 Ta and 2 Ni, and corners with 9 Ta and 7 Ni (Ni–P–Ni 103 to 128°).", "Another structure of this formula, one from the Materials Project in space group Pnma, lies 59 meV per atom below the crystal. That structure has a formation energy of −0.810 eV per atom and 12.7 Å³ per atom, and is listed with 12 atoms in its primitive cell. On its own mesh of k-points, that structure's gap is zero in r²SCAN. The Materials Project or the COD lists a sample in that space group.", "The Ni₂P in the mixture lies 33 meV per atom below a measured form, which is in space group P-62m (COD 1537576).", "No lower state came from starting with parallel or opposed spins."]}, "run_times": {"relaxation_and_ground_state": ["The learned potential PET-OMat, first guess at the structure, which DFT may not use (18 atoms): 17 s on 4 vCPUs (Intel Xeon).", "r²SCAN single point (18 atoms, 48 k-points, spin-polarised): 40 s on 4 vCPUs (Intel Xeon).", "r²SCAN single point, 12 runs: from 8 s (18 atoms, 144 k-points, light settings) to 55 s (36 atoms, 72 k-points, spin-polarised, light settings) on 16 vCPUs (Intel Xeon), summing to 4.5 min.", "r²SCAN relaxation (18 atoms, 162 k-points, 6 steps): 17 s on 16 vCPUs (Intel Xeon).", "r²SCAN single point with band energies (18 atoms, 192 k-points, bands at 272 k-points): 58 s on 16 vCPUs (Intel Xeon).", "r²SCAN single point with density of states (18 atoms, 80 k-points, 640-point k-mesh for the density of states): 17 s on 16 vCPUs (Intel Xeon).", "r²SCAN+SOC single point with density of states (18 atoms, 80 k-points, 640-point k-mesh for the density of states): 2.1 min on 16 vCPUs (Intel Xeon).", "Together these used 2.2 vCPU-hours."]}}